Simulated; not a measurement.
{"formula": "MnTe", "space_group": "Fm-3m", "property": "lattice thermal conductivity", "of": {"temperature_K": 300}, "method": {"name": "the phonons' Boltzmann equation with three-phonon, four-phonon and isotope scattering but none by spins, and wave-like tunnelling between branches, on forces from r²SCAN+rVV10", "program": "The DFT code, phono3py 4.13 and FourPhonon 1.3, with our own scripts for the force constants", "known_error": "In our test of r²SCAN near 300 K on 7 crystals with such strongly damped phonons, it was typically a factor of 1.4 from the measured value, and mostly too low. None of those was a metal or a magnet, or held hydrogen."}, "notes": ["The conductivity is a mean over directions, for the perfect lattice as it is at 0 K, whether or not that survives to this temperature.", "The force constants were fitted to the forces in 66 randomly displaced supercells, with Born charges found by perturbation theory with PBEsol+U, on the crystal as relaxed in that, with a U of 3.9 eV on Mn.", "The strongest bonds set the cubic forces' share, which says little of a loosely held atom.", "The carriers' medians are weighted by the heat that each mode carries, and that of the free path needn't be the product of the other two. These medians follow whichever modes still carry the heat, so more scattering can raise them.", "Branches are counted from the lowest at each wavevector.", "The phonons' mesh has 9,261 wavevectors, and a listed mode's share of the heat is that of all its equivalent wavevectors together. The modes nearest Γ also stand for the longer waves that the mesh misses, so their shares, and those of the lowest frequencies, depend on the mesh. The four-phonon rates are sampled at random, so the lifetime and share of a mode that is scattered mostly that way can be far off.", "Tunnelling between branches is in the conductivity, and is left out of the shares of the heat and of the medians.", "The grains' walls are taken to scatter every phonon.", "The heat capacity and the diffusivity too are the vibrations' alone.", "Wavevectors q are in the reciprocal axes of the conventional cell.", "The values leave out spin–orbit coupling.", "The remaining notes are on the crystal's structure and ground state.", "A real form can lie above another if it is made at high pressure or temperature. DFT can also misrank two forms, as r²SCAN puts rutile above anatase, and hcp Co above bcc.", "Without a U, the gap in r²SCAN+rVV10 of a compound with moments on an open d shell can be several times too narrow.", "With spin–orbit coupling a gap in r²SCAN+rVV10 is usually too narrow, so it needn't be nearer the real one than the gap without.", "r²SCAN+rVV10 can choose the wrong magnetic order, or give one to a crystal that really has none."], "caution": "Some of these results are doubtful; see the notes after them.", "values": {"conductivity_W_per_m_K": 3.2, "isotopically_pure_conductivity_W_per_m_K": 3.2, "conductivity_in_100_nm_grains_W_per_m_K": 2.3, "frequency_below_which_heat_is_carried_in_100_nm_grains_cm-1": {"50%": 62, "90%": 105}, "percent_of_heat_by_the_lowest_three_branches_in_100_nm_grains": 91, "lattice_thermal_diffusivity_mm2_per_s": 1.9, "isochoric_heat_capacity_MJ_per_m3_K": 1.67, "heat_carriers": {"median_free_path_nm": 11, "median_speed_km_per_s": 2.1, "median_lifetime_ps": 4.7, "percent_of_heat_capacity_that_carries_half_the_heat": 2.6}, "frequency_below_which_heat_is_carried_cm-1": {"50%": 49, "90%": 98}, "percent_of_heat_by_frequency_cm-1": {"0 to 20": 22, "20 to 40": 19, "40 to 60": 20, "60 to 80": 18, "80 to 100": 12, "100 to 120": 4, "120 to 140": 3, "over 140": 2}, "percent_of_heat_by_branch": {"1": 31, "2": 26, "3": 37, "4": 2, "5": 2, "6": 2}, "modes_that_carry_the_most_heat": [{"branch": 3, "at": "q = (1/21, 1/21, 1/21)", "equivalent_wavevectors": 8, "frequency_cm-1": 19, "speed_km_per_s": 3.9, "lifetime_ps": 120, "percent_of_heat": 7.8}, {"branch": 1, "at": "q = (2/21, 0, 0)", "equivalent_wavevectors": 6, "frequency_cm-1": 12, "speed_km_per_s": 2.1, "lifetime_ps": 310, "percent_of_heat": 4.1}, {"branch": 2, "at": "q = (2/21, 0, 0)", "equivalent_wavevectors": 6, "frequency_cm-1": 12, "speed_km_per_s": 2.1, "lifetime_ps": 310, "percent_of_heat": 4.1}, {"branch": 1, "at": "q = (2/21, 2/21, 0)", "equivalent_wavevectors": 12, "frequency_cm-1": 17, "speed_km_per_s": 2.1, "lifetime_ps": 170, "percent_of_heat": 3.6}, {"branch": 1, "at": "q = (4/21, 2/21, 0)", "equivalent_wavevectors": 24, "frequency_cm-1": 26, "speed_km_per_s": 1.9, "lifetime_ps": 110, "percent_of_heat": 3.2}, {"branch": 3, "at": "q = (2/21, 2/21, 2/21)", "equivalent_wavevectors": 8, "frequency_cm-1": 37, "speed_km_per_s": 3.8, "lifetime_ps": 29, "percent_of_heat": 1.2}, {"branch": 3, "at": "q = (2/21, 2/21, 0)", "equivalent_wavevectors": 12, "frequency_cm-1": 31, "speed_km_per_s": 3.8, "lifetime_ps": 16, "percent_of_heat": 1.2}, {"branch": 1, "at": "q = (2/7, 2/21, 0)", "equivalent_wavevectors": 24, "frequency_cm-1": 34, "speed_km_per_s": 1.5, "lifetime_ps": 56, "percent_of_heat": 1.0}], "heat_capacity_weighted_anharmonic_linewidth_percent_of_frequency": 5.0, "cubic_forces_at_classical_thermal_displacements_percent_of_harmonic": 28, "four_phonon_percent_of_heat_carrying_phonons_scattering": 17, "tunnelling_percent_of_conductivity": 4}, "measured": ["Measured on MnTe (P63/mmc): thermal conductivity 0.013 W/(cm K) (298 K, stoichiometric)."], "structure": {"cell": {"a": 5.793}, "sites": [["Mn", "4a", 0, 0, 0], ["Te", "4b", 0.5, 0.5, 0.5]], "relaxed_in": "r²SCAN+rVV10", "starting_structure": "a calculated one from the Materials Project"}, "ground_state": {"method": "r²SCAN+rVV10", "program": "dft", "energy_above_hull_meV_per_atom": 57, "magnetic_order": "antiferromagnetic"}, "notes_on_the_results": {"notes": ["The forces are those of the antiferromagnetic state that was calculated, at 0 K. Its spins then have less symmetry than the crystal, so the fit averages the force constants over their domains, and misses the harmonic forces by 6.2%. Heat that the spins carry is left out, and so is their scattering of phonons. That scattering would lower the lattice's part, above all where the spins are disordered. In our test at 300 K, MnF₂, MnO and MnTe, and NiO and Fe₂O₃ with a U, came out at 0.7 to 1.4 times their measured conductivities, but Cr₂O₃ at 3.4 times.", "The conductivity would be 23% higher without four-phonon scattering, and 1% lower in the relaxation-time approximation.", "Our own correction for the longest sound waves, which phono3py's mesh samples poorly, gives 8% of the conductivity.", "Tunnelling isn't calculated again for the mean values without four-phonon scattering, with one isotope of each element and in grains, but is held at 0.13 W/(m K).", "By the fitted force constants, the lowest optical mode at Γ is 123 cm⁻¹, with 70% of its kinetic energy on Mn and 30% on Te; and the lowest mode of the waves that double the cell, at X, is 38 cm⁻¹, moving the atoms mostly across the wavevector, with 56% of its kinetic energy on Te and 44% on Mn. Under 40 cm⁻¹ the fit can be off by tens of cm⁻¹, and can hide a weak instability.", "At 300 K its phonons are strongly damped. Heat then also shifts their frequencies, which is left out, and can change the value by a third or more.", "A separate calculation of its harmonic spectrum, by frozen waves, found no imaginary mode at its own wavevectors.", "The remaining notes are on the crystal's structure and ground state.", "The crystal lies 57 meV per atom above another structure of this formula, one from our own calculations in space group P4/nmm.", "Another structure of this formula, a measured one (COD 1537607) in space group P6_3/mmc, lies 45 meV per atom below the crystal."]}, "run_times": {"this_property": ["Drawing of randomly displaced supercells: 1 s on 4 vCPUs (AMD EPYC).", "r²SCAN+rVV10 single point, 66 runs (spin-polarised): from 12 s (24 atoms, 2×2×2 k-mesh) to 69 s (32 atoms, 36 k-points) on 16 vCPUs (AMD EPYC), summing to 26 min.", "r²SCAN+rVV10 single point, 4 runs (16 atoms, 12 k-points, spin-polarised): 17 to 25 s each on 4 vCPUs (AMD EPYC), summing to 87 s.", "PBEsol+U single point, 6 runs (4 atoms, spin-polarised): from 5 s (108 k-points) to 8 s (500 k-points) on 4 vCPUs (AMD EPYC), summing to 38 s.", "PBEsol+U search for the lowest filling of the orbitals, 2 runs (4 atoms, 36 k-points, spin-polarised, light settings): 4 s each on 4 vCPUs (AMD EPYC).", "PBEsol+U relaxation (4 atoms, 196 k-points, spin-polarised, 4 steps): 8 s on 4 vCPUs (AMD EPYC).", "PBEsol+U single point with band energies, 3 runs (4 atoms, 500 k-points, spin-polarised): from 10 s (bands at 19 k-points) to 18 s (bands at 151 k-points) on 4 vCPUs (AMD EPYC), summing to 39 s.", "PBEsol+U DFPT permittivity and Born charges with their ground state (4 atoms, 256 k-points, 864-point k-mesh for the field's response in a reduced basis, 2,592-point k-mesh for the sum of the electric susceptibility, spin-polarised): 2.2 min on 16 vCPUs (AMD EPYC).", "phono3py and FourPhonon, phonon Boltzmann transport with three-phonon scattering and randomly sampled four-phonon processes, after a fit of force constants to given forces (2 atoms, 9,261 three-phonon q-points): 1.9 min on 16 vCPUs (AMD EPYC).", "Together these used 8.2 vCPU-hours."]}}